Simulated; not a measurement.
{"what": "The least recoil energy that knocks Cl off a surface, as in sputtering and in the ion step of plasma atomic layer etching", "surface": "bare Mo(100), then modified (added Cl: 6 in the cell, or 7.6 per nm²)", "kick": "It's given to the Cl atom, along the outward normal.", "series": "Other records change the material, its ending, the modifier, its coverage, the kicked atoms or the angle.", "method": "Born–Oppenheimer molecular dynamics in plane-wave PAW DFT, with r²SCAN in VASP, a cutoff of 400 eV and no dipole correction. It has a shifted 2×2 mesh, Gaussian smearing of 0.2 eV, whose free energy it follows, and the PAW files Cl and Mo.", "search": "The kicked atoms are given one common velocity, and the rest start still, at 0 K. Velocity Verlet moves them on VASP's forces, with no thermostat and a time step that keeps each move under about 0.1 Å. As bonds stretch, the electrons are solved again from spin-polarised starts, and a lower state is taken. A trial near the threshold then goes back to about where that state became the lower. The energy that it still gains is added to the outward motion of the kicked atoms and their ligands. A trial ends once the leading atom has turned back, or has come clear, with whatever it carries, by 2.5 Å more than the covalent radii's sum and at least 4 Å, or by 0.8 Å less once it's over the whole slab and pulled by under 0.2 eV/Å. One that does neither in 1.6 ps or 700 steps, or that nears the slab's next image, counts as not leaving. One that is clear counts as leaving if it has energy to spare. That is its kinetic energy along the normal, less the binding that remains and the numerical drift of the total energy, of which a hot molecule, or one with atoms that weren't kicked, is charged only its rise's share. The binding comes from the slab and the fragment calculated apart, each neutral and as it stands. Kicks are tried until one that takes it off and one that doesn't lie within 6%. That assumes that a stronger kick never does less, which can fail where the atom runs into others or can take them with it. Where that seemed likely, a weaker kick was tried too.", "limits": "This is one site and one direction, and counts only the first flight. What leaves is taken to be neutral, and the electrons stay in their lowest state that was found. Their total spin is free to change, which a real flight may be too quick for, and would then cost more. There are no vibrations, which would spread the threshold, and no spin–orbit coupling, which would lower it for a heavy open-shell atom. It isn't the ion energy at which sputtering begins, since an ion passes on only part of its energy, and that has to be turned outwards.", "check_against_measurements": "Three thresholds in r²SCAN were checked against electron-beam damage. A threshold's largest part is the energy to free an atom, which was checked by 24 elements' cohesive energies, without zero-point or spin–orbit terms. In r²SCAN those are a mean of 0.36 eV (6%) off, and the differences between elements 0.51 eV (25%), of which 94% have the right sign. The three thresholds meet the marks that were set beforehand, but those differences miss theirs, of 20%, so a comparison between elemental solids is rough. Its bonds to other elements weren't checked.", "slab": "Mo₅₆Cl₆, over 79 Å². The slab was cut from the bulk crystal, with 7 atomic layers. The lowest 2 are held at the bulk's places. The modified layer is the lowest, in r²SCAN+rVV10 in our DFT code, of those that learned potentials proposed after 7,833 trial structures. A plasma leaves a layer that is less ordered, and often thicker. Its lattice is r²SCAN+rVV10's, from our DFT code. Its free atoms were relaxed in r²SCAN in VASP, to a largest force of 0.03 eV/Å.", "threshold_in_r²SCAN": {"eV": 4.52, "between_eV": [4.513, 4.761], "found": "where the spare energy vanishes, by interpolation", "the_Cl_leaves_just_above_it_as": "Cl", "ratio_to_the_frozen_removal_energy": 1.03}, "the_kicked_atoms": {"about": "In r²SCAN, before the kick. Bonds are judged by distance, up to 1.25 times the covalent radii's sum, but none is counted between a compound's cations, and only one for an H on a non-metal. Bader's charges scatter by about 0.1 e between like atoms.", "kicked_mass_Da": 35.5, "depth_of_the_Cl_under_the_highest_atom_Å": 0.0, "bonds_to_the_rest_Å": {"Cl–Mo": [2.46, 2.46]}, "Bader_charges_e": {"the_kicked_Cl": -0.53, "mean_of_the_atoms_that_hold_it": {"Mo": 0.39}}}, "frozen_removal_energy": {"about": "The energy to take the kicked atoms far away with every atom frozen, theirs and the slab's, as single points on the r²SCAN structure. The slab and the free atoms are each neutral, and each the lowest that a few starting spins led to. The other methods start from r²SCAN's electronic states, and only rVV10 has long-range dispersion. Nothing relaxes, so it's more than a desorption energy.", "eV": {"r²SCAN": 4.4, "r²SCAN+rVV10": 4.61, "PBEsol": 4.67, "RPBE": 3.82}, "the_methods": "agree that it costs energy", "spread_eV": 0.85, "spread_%_of_r²SCAN's": 19.3, "moments_in_r²SCAN_μB": {"free Cl": 1, "the slab that is left": 0.0}}, "trials_in_r²SCAN": [{"kick_eV": 4.513, "outcome": "Cl comes clear, but would fall back", "after_fs": 107, "steps_calculated": 35, "highest_rise_Å": 3.03, "kinetic_energy_along_the_normal_eV": 0.56, "binding_that_remains_eV": 0.6, "spare_eV": 0.0, "gained_by_changes_of_spin_state_eV": 0.01, "drift_of_the_total_energy_%_of_the_kick": -0.7}, {"kick_eV": 4.761, "outcome": "Cl leaves", "after_fs": 87, "steps_calculated": 32, "highest_rise_Å": 2.81, "kinetic_energy_along_the_normal_eV": 0.87, "binding_that_remains_eV": 0.68, "spare_eV": 0.21, "gained_by_changes_of_spin_state_eV": 0.01, "drift_of_the_total_energy_%_of_the_kick": -0.5}, {"kick_eV": 6.466, "outcome": "Cl leaves", "after_fs": 65, "steps_calculated": 33, "highest_rise_Å": 2.94, "kinetic_energy_along_the_normal_eV": 2.57, "binding_that_remains_eV": 0.67, "spare_eV": 1.93, "gained_by_changes_of_spin_state_eV": 0.01, "drift_of_the_total_energy_%_of_the_kick": -0.4}], "the_slowest_flight_that_left": {"about": "In r²SCAN, after the kick of 4.761 eV. The rise, the kinetic energy and the pull are along the normal, for the centre of mass of the kicked atoms with any ligands that hung on them, less any that have broken away. Their moment is that within the PAW spheres, which hold only part of it.", "columns": ["fs", "rise_Å", "kinetic_energy_eV", "the_cell's_potential_energy_eV", "pull_back_eV_per_Å", "moment_μB"], "rows": [[10.32, 0.51, 3.98, 0.78, 2.28, 0.0], [22.79, 1.04, 2.79, 1.93, 2.05, 0.0], [37.9, 1.57, 1.85, 2.84, 1.47, 0.0], [53.11, 2.01, 1.32, 3.37, 0.95, 0.0], [74.75, 2.55, 0.96, 3.69, 0.54, 0.34]], "hardest_pull_eV_per_Å": 2.36, "at_a_rise_of_Å": 0.6, "as_Cl_comes_clear": {"angle_from_the_normal_deg": 0, "kinetic_energy_of_its_sideways_motion_eV": 0.0, "kinetic_energy_of_the_slab_eV": 0.12, "largest_move_of_an_atom_of_the_slab_Å": 0.12}}, "least_energy_of_a_particle_that_could_give_the_kick": {"about": "By the kinematics of one elastic head-on collision, from the r²SCAN threshold. They hold only for one direct hit from behind the atom, as by an electron that has crossed a thin foil, and aren't thresholds for a plasma's ions.", "an_ion_eV": {"He": 12.4, "Ne": 4.89, "Ar": 4.53, "Kr": 5.41, "Xe": 6.75}, "an_electron_keV": 68.4}, "tests_of_the_method": {"The frozen removal energy in r²SCAN on a shifted 4×4 mesh": {"eV": 4.39, "difference_eV": -0.01, "difference_%": -0.2}}, "structure": {"about": "In Å, with atoms counted from 0.", "cell": [[8.893, 0.0, 0.0], [0.0, 8.893, 0.0], [0.0, 0.0, 25.4]], "symbols": ["Mo", "Mo", "Mo", "Mo", "Mo", "Mo", "Mo", "Mo", "Mo", "Mo", "Mo", "Mo", "Mo", "Mo", "Mo", "Mo", "Mo", "Mo", "Mo", "Mo", "Mo", "Mo", "Mo", "Mo", "Mo", "Mo", "Mo", "Mo", "Mo", "Mo", "Mo", "Mo", "Mo", "Mo", "Mo", "Mo", "Mo", "Mo", "Mo", "Mo", "Mo", "Mo", "Mo", "Mo", "Mo", "Mo", "Mo", "Mo", "Mo", "Mo", "Mo", "Mo", "Mo", "Mo", "Mo", "Mo", "Cl", "Cl", "Cl", "Cl", "Cl", "Cl"], "positions": [[0.0, 2.223, 2.0], [2.223, 4.446, 2.0], [0.0, 6.67, 2.0], [2.223, 0.0, 2.0], [4.446, 2.223, 2.0], [6.67, 4.446, 2.0], [4.446, 6.67, 2.0], [6.67, 0.0, 2.0], [0.0, 0.0, 3.572], [2.223, 2.223, 3.572], [0.0, 4.446, 3.572], [2.223, 6.67, 3.572], [4.446, 0.0, 3.572], [6.67, 2.223, 3.572], [4.446, 4.446, 3.572], [6.67, 6.67, 3.572], [0.004, 6.664, 5.117], [2.219, 0.005, 5.117], [0.004, 2.218, 5.117], [2.219, 4.452, 5.117], [4.446, 6.665, 5.113], [6.67, 0.005, 5.113], [4.446, 2.218, 5.113], [6.67, 4.451, 5.113], [0.003, 4.448, 6.71], [2.221, 6.668, 6.71], [0.003, 0.002, 6.71], [2.221, 2.221, 6.71], [4.445, 4.446, 6.698], [6.671, 6.669, 6.698], [4.445, 0.0, 6.698], [6.671, 2.223, 6.698], [-0.004, 2.229, 8.264], [2.227, 4.441, 8.264], [-0.004, 6.675, 8.264], [2.227, -0.005, 8.264], [4.45, 2.239, 8.237], [6.666, 4.431, 8.237], [4.45, 6.685, 8.237], [6.666, -0.016, 8.237], [-0.005, -0.002, 9.854], [2.229, 2.225, 9.854], [-0.005, 4.445, 9.854], [2.229, 6.671, 9.854], [4.462, -0.007, 9.809], [6.655, 2.23, 9.808], [4.461, 4.44, 9.809], [6.655, 6.676, 9.809], [0.033, 6.427, 11.396], [2.19, 0.242, 11.396], [0.033, 1.981, 11.396], [2.19, 4.688, 11.396], [4.432, 6.54, 11.294], [6.684, 0.13, 11.294], [4.432, 2.093, 11.294], [6.684, 4.576, 11.294], [3.74, 7.89, 13.184], [7.375, 7.672, 13.183], [-1.517, 12.119, 13.183], [3.74, 3.443, 13.184], [1.112, 1.111, 13.425], [1.112, 5.558, 13.425]], "held_atoms": [0, 1, 2, 3, 4, 5, 6, 7, 8, 9, 10, 11, 12, 13, 14, 15], "kicked_atoms": [60], "direction_of_the_kick": [0, 0, 1], "moves_of_over_0.2_Å_by_the_end_of_the_trial_at_4.761_eV": {"Cl 60": [0.0, 0.0, 2.81]}}, "run_times": ["r²SCAN relaxation in VASP (62 atoms): 2,744 s on 32 vCPUs (Intel Xeon).", "single point in VASP (r²SCAN), 7 runs (61 to 62 atoms): 294 to 1,137 s each on 32 vCPUs (AMD EPYC, Intel Xeon).", "single points of a free atom or molecule in VASP, in several spin states (r²SCAN) (1 atoms): 31 s on 16 vCPUs (AMD EPYC).", "a leg of a r²SCAN trajectory in VASP, 5 runs (62 atoms): 2,376 to 4,718 s each on 32 vCPUs (AMD EPYC, Intel Xeon).", "single points in VASP (r²SCAN, r²SCAN+rVV10, PBEsol, RPBE), 2 runs (61 to 62 atoms): 395 to 434 s each on 32 vCPUs (AMD EPYC).", "single points of a free atom or molecule in VASP, in several spin states (r²SCAN, r²SCAN+rVV10, PBEsol, RPBE) (1 atoms): 41 s on 16 vCPUs (AMD EPYC).", "r²SCAN single point in VASP, with Bader's charges by critic2 (62 atoms): 253 s on 32 vCPUs (AMD EPYC)."]}